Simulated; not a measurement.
{"formula": "Ag5Au2", "space_group": "C2/c", "property": "Mössbauer parameters", "of": {"nucleus": "197Au"}, "method": {"name": "r²SCAN", "program": "dft", "known_error": "Those of linear gold(I) were 11 to 38% too small, and those of square-planar gold(III) up to 1.9 mm/s off, most of all where the measured one is near zero."}, "notes": ["Spin–orbit coupling is left out, which can move the gradients at and beside Au. In our tests it moved some heavy elements' by next to nothing, and Bi's in Bi₂Se₃ by over half."], "structure": {"cell": {"a": 12.872, "b": 5.018, "c": 7.543, "beta": 92.72}, "sites": [["Ag", "4e", 0, 0.1673, 0.25], ["Ag", "8f", 0.1426, 0.1672, 0.9644], ["Ag", "8f", 0.215, 0.3348, 0.3222], ["Au", "8f", 0.0726, 0.333, 0.6078]], "relaxed_in": "r²SCAN", "starting_structure": "a calculated one from the Alexandria database"}, "values": {"sites": {"Au": {"isomer_shift_mm_per_s": null, "quadrupole_splitting_mm_per_s": 0.25, "Vzz_1e21_V_per_m2": 2.22, "asymmetry": 0.53, "Vzz_axis": "at 76° to its shortest bond (to Ag)"}}}, "ground_state": {"method": "r²SCAN", "program": "dft", "energy_above_hull_meV_per_atom": 10, "magnetic_order": "none"}, "notes_on_the_results": {"notes": ["The parameters are for atoms at rest. Velocities are for the γ ray of 77.3 keV. The splitting has the sign of eQVzz, for the ground level's tabulated quadrupole moment Q of +547 mb (Stone, IAEA, INDC(NDS)-0833, 2021).", "At Au the isomer shift comes out as +1.18 mm/s.", "At Au, a coarser mesh of k-points changes the quadrupole splitting by 0.05 mm/s.", "By Löwdin's projections in the DFT code, Au's d orbitals hold 9.81 electrons, and dxy + dx²−y² − (dxz + dyz)/2 − dz² is 0.00, with z along the axis of Vzz. These counts move charge from anions to cations, so they compare only between sites with like neighbours, and to about 0.03 electron. A positive imbalance makes Vzz more positive, but uneven p orbitals, which aren't counted, often outweigh it.", "The isomer shift is against a source in Pt, from the density at the nucleus by a straight line that is fitted to the measured shifts of 12 sites. It misses those by nearly a fifth of their range, so the shift isn't given as a value."]}, "run_times": {"this_property": ["r²SCAN single point with electric field gradients (14 atoms, 800 k-points): 36 s on 16 vCPUs (Intel Xeon).", "r²SCAN single point with electric field gradients on a coarser k-mesh as a check (14 atoms, 384 k-points): 2.6 min on 4 vCPUs (Intel Xeon).", "r²SCAN single point (14 atoms, 384 k-points): 19 s on 16 vCPUs (AMD EPYC).", "Together these used 25 vCPU-minutes."]}}